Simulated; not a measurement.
{"formula": "BaMg2In4Al", "space_group": "R-3m", "property": "electric field gradients and quadrupole couplings", "method": {"name": "r²SCAN", "program": "dft", "known_error": "In our tests on 74 crystals, 83 quadrupole couplings of various elements lay typically 10% from the measured ones, and within 25% four times in five, though small ones can be far off."}, "notes": ["The gradients are for atoms at rest. Vzz is the tensor's principal value of largest size. A coupling is the size of eQVzz/h, for the isotope's tabulated quadrupole moment Q (Stone, IAEA, INDC(NDS)-0833, 2021). A site's number counts its element's sites in the structure's order.", "Spin–orbit coupling is left out, which can move the gradients at and beside In. In our tests it moved some heavy elements' by next to nothing, and Bi's in Bi₂Se₃ by over half."], "caution": "Some of these results are doubtful; see the notes after them.", "structure": {"cell": {"a": 5.041, "c": 29.694}, "sites": [["Ba", "3a", 0, 0, 0], ["Mg", "6c", 0, 0, 0.2344], ["In", "6c", 0, 0, 0.1306], ["In", "6c", 0, 0, 0.4051], ["Al", "3b", 0, 0, 0.5]], "relaxed_in": "r²SCAN", "starting_structure": "a calculated one from the Alexandria database"}, "values": {"sites": {"Ba": {"Vzz_1e21_V_per_m2": -2.15, "asymmetry": 0.0, "isotope": "137Ba", "quadrupole_coupling_size_MHz": 12.3, "highest_NQR_line_MHz": 6.13}, "Mg": {"Vzz_1e21_V_per_m2": 0.31, "asymmetry": 0.0, "isotope": "25Mg", "quadrupole_coupling_size_MHz": 1.51, "highest_NQR_line_MHz": 0.454}, "In1": {"Vzz_1e21_V_per_m2": -3.88, "asymmetry": 0.0, "isotope": "115In", "quadrupole_coupling_size_MHz": 72.4, "highest_NQR_line_MHz": 12.1}, "In2": {"Vzz_1e21_V_per_m2": -2.84, "asymmetry": 0.0, "isotope": "115In", "quadrupole_coupling_size_MHz": 53.1, "highest_NQR_line_MHz": 8.85}, "Al": {"Vzz_1e21_V_per_m2": -2.46, "asymmetry": 0.0, "Vzz_axis": "along c (towards a neighbouring In)", "isotope": "27Al", "quadrupole_coupling_size_MHz": 8.73, "highest_NQR_line_MHz": 2.62}}}, "ground_state": {"method": "r²SCAN", "program": "dft", "energy_above_hull_meV_per_atom": 131, "magnetic_order": "none"}, "notes_on_the_results": {"notes": ["By Löwdin's projections, Al's p orbital along the axis of Vzz holds 0.75 electrons, and the two across it 0.65 each on average. These counts move charge from anions to cations, so they compare only between sites with like neighbours, and to about 0.03 electron. In our tests an imbalance of under 0.2 electron followed the gradient poorly.", "At Ba, Mg, In1 and In2, a coarser mesh of k-points may change the gradient by up to a quarter, or by 0.04 × 10²¹ V/m² where it is small."]}, "run_times": {"this_property": ["r²SCAN single point with electric field gradients, 2 runs (8 atoms): 7 s (1,323 k-points) and 8 s (2,048 k-points) on 16 vCPUs (AMD EPYC).", "r²SCAN single point (8 atoms, 400 k-points): 18 s on 4 vCPUs (Intel Xeon).", "Together these used 5.2 vCPU-minutes."]}}